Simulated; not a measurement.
{"formula": "Ga2Te3", "space_group": "C2/m", "property": "Bader charges", "method": {"name": "r²SCAN+rVV10, with Bader's analysis of the density", "program": "our DFT code", "known_error": "In our tests on over 100 crystals, our DFT code's and VASP's mean charges of an element differed by 0.01 e in the median, and by about 0.3 e at most, in perchlorates, where our DFT code's match a calculation with all the electrons."}, "notes": ["Sites are numbered by element in the order of the structure's list, and are given only where an element's atoms differ by 0.05 e or more.", "A Bader charge is not an oxidation state: in a salt it's usually smaller, and in an alloy it also counts how the atoms share the space.", "Our own script averages the atoms' charges, and gives any maximum of the density on a bond between two like atoms of a non-metal or metalloid to those atoms.", "The values leave out spin–orbit coupling."], "caution": "The crystal's structure or ground state is in some doubt; see the notes after the results.", "structure": {"cell": {"a": 14.501, "b": 4.009, "c": 10.93, "beta": 97.63}, "sites": [["Ga", "4i", 0.1674, 0, 0.4153], ["Ga", "4i", 0.3245, 0, 0.9351], ["Te", "4i", 0.1373, 0, 0.9073], ["Te", "4i", 0.349, 0, 0.407], ["Te", "4i", 0.4095, 0, 0.7434]], "relaxed_in": "r²SCAN+rVV10", "starting_structure": "a calculated one from the Open Quantum Materials Database"}, "values": {"mean_charges_e": {"Ga": 0.7, "Te": -0.47}, "charges_of_unlike_sites_e": {"Ga1": 0.74, "Ga2": 0.66, "Te1": -0.44, "Te2": -0.5, "Te3": -0.47}, "mean_basin_volumes_Å3": {"Ga": 17.6, "Te": 40.8}}, "ground_state": {"method": "r²SCAN+rVV10", "program": "our DFT code", "energy_above_hull_meV_per_atom": 101, "magnetic_order": "none"}, "notes_on_the_results": {"notes": ["The remaining notes are on the crystal's structure and ground state.", "The crystal lies 101 meV per atom above another structure of this formula, one from the Materials Project in space group Cc.", "In r²SCAN+rVV10, a gap as narrow as this crystal's is often half the real one, or less."]}, "run_times": {"this_property": ["Our DFT code, r²SCAN+rVV10 single point with Bader charges (10 atoms, 144 k-points): 15 s on 16 vCPUs (AMD EPYC)."]}}